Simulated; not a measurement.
{"formula": "CaY2Sc", "space_group": "P4/mmm", "property": "optical response and colour of a metal", "method": {"name": "r²SCAN", "program": "dft", "known_error": "In our tests on 21 metals, its reflectance near 633 nm missed the measured one by 4 percentage points in the median, but by 19 to 28 in copper, TiN and AuAl₂, and in an earlier test by 38 in VN."}, "notes": ["The spectrum is that of independent particles, without local fields or spin–orbit coupling. The free electrons' damping isn't calculated, but taken as 0.1 eV. The transitions between bands are smeared by 0.1 eV, and their lifetimes, which would smooth peaks and dips, are left out.", "A reflectance is a flat surface's at normal incidence, and the colour is that of its mirror reflection in daylight. They and ε are means over polarisations. The film is free-standing and has that mean ε, and the sunlight is AM1.5G. The sphere is far smaller than the wavelength, and a value for a range is a mean over photon energy. The dip is the lowest clear local minimum from 390 to 750 nm, and its place is only rough.", "These are the figures of the magnetic order that is given, and can change much with that order. The plasma energy and colour can be far off if the moments are false.", "The lowest plasmon is taken as the first energy at which ε₁ rises through zero with an ε₂ under 2, or under 5 if that zero is sharp. The strongest peak of energy loss can lie far higher. Over 8 eV ε₁ often grazes zero, so the plasmon can be many eV wide, and another zero could have counted. Its energy hasn't been tested against measurement."], "caution": "The crystal's structure or ground state is in some doubt; see the notes after the results.", "structure": {"cell": {"a": 3.712, "c": 9.77}, "sites": [["Ca", "1a", 0, 0, 0], ["Y", "2h", 0.5, 0.5, 0.2907], ["Sc", "1b", 0, 0, 0.5]], "relaxed_in": "r²SCAN", "starting_structure": "a calculated one from the Alexandria database"}, "values": {"unscreened_plasma_energy_of_free_electrons_eV": 1.97, "least_unscreened_plasma_energy_over_polarisations_eV": 1.51, "polarisation_of_plasmon_and_onset": "across c", "lowest_plasmon_eV": 10.84, "interband_onset_eV": null, "reflectance_percent": {"450 nm": 50, "550 nm": 55, "633 nm": 60, "650 nm": 59}, "permittivity_at_633_nm": {"ε1": -7.0, "ε2": 15}, "dip_in_reflectance": {"wavelength_nm": 420, "reflectance_percent": 40}, "interband_ε2": {"0.5 eV": 23, "0.75 eV": 40, "1 eV": 42, "1.25 eV": 32, "1.5 eV": 23, "2 eV": 14, "3 eV": 6.8, "5 eV": 3.8}, "plasmonic_quality_−ε1/ε2_at_633_nm": 0.46, "colour_CIELAB": {"L*": 80, "a*": 2, "b*": 8, "C*": 8}, "sunlight_absorbed_by_an_opaque_piece_percent": 42, "daylight_through_a_10_nm_film_percent": 37, "width_of_hyperbolic_range_eV": 0.0, "absorption_of_a_small_sphere_in_water_um2_per_um3": {"400 to 700 nm": 29, "700 to 1350 nm": 5.3}, "mean_interband_ε2_from_800_to_2500_nm": 34}, "ground_state": {"method": "r²SCAN", "program": "dft", "energy_above_hull_meV_per_atom": 75, "magnetic_order": "antiferromagnetic"}, "notes_on_the_results": {"notes": ["The free electrons' plasma energy is 1.97 eV (2.2 across c and 1.5 along c). The plasmon is given for light polarised across c, where the crystal conducts best. That polarisation's ε₁ first rises through zero at 0.31 eV, but with an ε₂ of 21 that is too damped to count as a plasmon. The lowest zero that is sharp, or has little loss, is the plasmon at 10.84 eV. By axis, the lowest plasmons are: none under 8 eV (a zero at 0.31 eV is too damped) across c and 5.87 eV (a zero at 0.20 eV is too damped) along c.", "Up to 8 eV, the mean ε₂ of the transitions between bands has local peaks of 42 at 0.9 eV and 5.5 at 6.9 eV. For light polarised across c, the ε₂ of the transitions between bands is already over 1 at 0.3 eV, the lowest energy that is looked at, so no onset is given. A clear window, in which it stays under 1 just above the plasmon, is looked for only where the plasmon lies under 5 eV.", "At 633 nm, by axis, ε is −9.4 + 15i across c and −2.1 + 16i along c. Depending on the polarisation, it reflects 64% across c and 53% along c, a contrast of 12 points by the unrounded values.", "Between 0.5 and 5 eV, a small sphere of it in water absorbs with its most prominent peak at 4.09 eV, where its cross-section for each volume is 97 μm² per μm³ and ε is −2.1 + 3.5i for the polarisation that absorbs most. The sphere's plasmon needs ε₁ near −3.5 and a small ε₂.", "From 1.07 eV to 1.39 eV, ε₁ is negative for one polarisation and positive for another, and that is the widest of several such stretches. But to count as hyperbolic it has to be larger in size than ε₂ in both, and no such range is 0.05 eV wide. Within that stretch it comes nearest at 1.28 eV, where ε is −8.0 + 32i across c and 8.1 + 30i along c.", "The remaining notes are on the crystal's structure and ground state.", "DFT often gives a metal weak moments that the real one lacks, so this one's may not be real."]}, "run_times": {"this_property": ["r²SCAN single point with independent-particle optics (4 atoms, 1,568 k-points, 784-point k-mesh for the optics, 79 bands, k·p interpolation between the k-points, spin-polarised): 2.6 min on 4 vCPUs (AMD EPYC)."]}}